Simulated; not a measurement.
{"formula": "BaCo2AsP", "space_group": "I4mm", "property": "orbital make-up of the electronic states", "method": {"name": "r²SCAN, with Löwdin's projections of the states", "program": "our DFT code", "known_error": "In our tests on 61 crystals, our DFT code and VASP agreed within 0.05 eV on a centre and 1 point on a share nine times in ten, but another choice of orbitals often changes a share by 10 to 60% of itself, and typically moves a centre by 0.1 eV, or by 0.3 for an early metal's d and 0.7 for a metal's p."}, "notes": ["Our DFT code projects the states on free atoms' orbitals, made orthogonal by Löwdin's method, and our own script averages over energy, so counts and shares are approximate.", "A shell's centre is the mean energy of the middle 80% of its filled states, over all its element's atoms, and its marks are the means around their 10% and 90% points. Its count includes its share of the bonds, so a formally empty shell has one too.", "Energies are from the Fermi level, and states are counted down to −12 eV, or −17 for Ba 5p, As 4s, As 4p and P 3p. A shell may have gaps between its marks, so its centre is a mean and needn't be a level. Weight in a distant band can pull a mark far out, and the centre too.", "Densities of states are of both spins, and are converged to about 5%, except beside narrow peaks and in dips. Those at the Fermi level are averaged over about 0.1 eV, so beside a steep edge they take in its tail.", "The rest of the states lies in shells that aren't named, such as most elements' outer s, or in no orbital, as between the atoms. Most metals' empty p shells aren't projected on, so their neighbours' counts and shares take in part of that weight.", "The empty d shell of Ba is projected on for the shares, and not for the counts.", "The d shell of Ba is wide enough to take in part of the neighbours' states, so its weight at the Fermi level can be too high.", "These states are calculated without spin–orbit coupling, which would split Ba 5p.", "The remaining notes are on the crystal's structure and ground state.", "r²SCAN puts the magnetic metals Cr, Fe and Co too low in energy beside many of their compounds, so one that has been made can seem unstable, most of all where that element is among its competing phases.", "r²SCAN can give a metal moments that are too large, or that the real one lacks, and can choose the wrong order."], "caution": "The crystal's structure or ground state is in some doubt; see the notes after the results.", "structure": {"cell": {"a": 3.879, "c": 12.451}, "sites": [["Ba", "2a", 0, 0, 0], ["Co", "4b", 0, 0.5, 0.24], ["As", "2a", 0, 0, 0.3409], ["P", "2a", 0, 0, 0.6581]], "relaxed_in": "r²SCAN", "starting_structure": "a calculated one from the Open Quantum Materials Database"}, "values": {"filled_shells": {"Ba 5p": {"electrons_per_atom": 6.0, "centre_eV": -14.04, "lower_mark_eV": -14.6, "upper_mark_eV": -12.9}, "Co 3d": {"electrons_per_atom": 8.0, "centre_eV": -2.11, "lower_mark_eV": -4.3, "upper_mark_eV": -0.7}, "As 4s": {"electrons_per_atom": 1.7, "centre_eV": -11.71, "lower_mark_eV": -13.1, "upper_mark_eV": -8.6}, "As 4p": {"electrons_per_atom": 4.1, "centre_eV": -3.95, "lower_mark_eV": -5.7, "upper_mark_eV": -1.6}, "P 3p": {"electrons_per_atom": 4.0, "centre_eV": -4.26, "lower_mark_eV": -5.8, "upper_mark_eV": -1.8}}, "states_at_the_fermi_level_per_eV_per_atom": 0.5, "mean_states_per_eV_per_atom_in_ranges_from_the_fermi_level": {"−1.5 to 0 eV": 0.96, "−0.3 to 0 eV": 0.49, "0 to 0.3 eV": 0.58, "0 to 1.5 eV": 0.66}, "shares_at_the_fermi_level_percent": {"Co 3d": 51, "Ba 5d": 15, "P 3p": 12, "As 4p": 12, "As 4s": 1, "the rest": 8}, "states_at_the_fermi_level_per_eV_per_atom_of_its_element": {"Ba 5d": 0.37, "Co 3d": 0.63, "As 4s": 0.024, "As 4p": 0.31, "P 3p": 0.31}}, "ground_state": {"method": "r²SCAN", "program": "our DFT code", "energy_above_hull_meV_per_atom": 49, "magnetic_order": "ferromagnetic", "kind_of_order_is_decided_in_this_method": false}, "repeats": [{"of": "the analysis of the shells", "report": ["Our own script projected VASP's r²SCAN states of our DFT code's structure on free atoms' orbitals, made orthogonal by Löwdin's method, so counts and shares are approximate.", "Filled states per atom, of the shells that this analysis covers, with their centre, and in brackets their mean energies around the 10% and the 90% mark: Ba 5p, 6.0 electrons at −14.03 eV (−14.59 to −12.93); Co 3d, 8.0 electrons at −2.11 eV (−4.30 to −0.73); As 4s, 1.7 electrons at −11.72 eV (−13.12 to −8.77); As 4p, 4.1 electrons at −3.95 eV (−5.70 to −1.64); P 3p, 4.0 electrons at −4.26 eV (−5.78 to −1.78).", "Energies are from the Fermi level, and states are counted down to −12 eV, or −17 for Ba 5p, As 4s, As 4p and P 3p. A shell may have gaps between its marks, and a little weight in a distant band can pull either one far out."]}, {"of": "the analysis of the Fermi level", "report": ["Our own script projected VASP's r²SCAN states of our DFT code's structure on free atoms' orbitals, made orthogonal by Löwdin's method, so counts and shares are approximate.", "States at the Fermi level, per eV and per atom of each element: Ba 5d 0.366, Co 3d 0.620, As 4s 0.023, As 4p 0.304 and P 3p 0.307. So the states there are 15% Ba 5d, 51% Co 3d, 1% As 4s, 12% As 4p, 13% P 3p and 9% in other orbitals. The d shell of Ba is wide enough to take in part of its neighbours' states, so its share can be too high.", "All the states, of both spins, per eV and atom: 0.490 at the Fermi level. Below it they average 0.490 over 0.3 eV and 0.971 over 1.5 eV, and above it 0.578 and 0.660.", "Within 1.5 eV of the Fermi level, and averaged over about 0.1 eV, that density is highest (2.04) at the lower end of that range. It is lowest (0.42) at the upper end of that range."]}], "notes_on_the_results": {"notes": ["Within 1.5 eV of the Fermi level the density of states, per eV and atom and averaged over about 0.1 eV, is highest (2.01) at the lower end of that range. Within 1.5 eV of the Fermi level it is lowest (0.42) at the upper end of that range.", "The remaining notes are on the crystal's structure and ground state.", "The magnetic order is undecided, since the lowest states are too close to rank with confidence."]}, "run_times": {"this_property": ["Our DFT code, r²SCAN single point with density of states, 2 runs (5 atoms, 10×10×10 k-mesh, 18×18×18 k-mesh for the density of states, spin-polarised): 33 to 35 s each on 16 vCPUs (AMD EPYC).", "Of these, the runs added for the analysis of the shells (methods run: r²SCAN) used 9.3 vCPU-minutes.", "Of these, the runs added for the analysis of the Fermi level (methods run: r²SCAN) used 8.8 vCPU-minutes.", "A calculation may also rest on runs that weren't added for it."]}}